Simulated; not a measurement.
{"formula": "BaSr4In5", "space_group": "P4/mmm", "property": "orbital make-up of the electronic states", "method": {"name": "r²SCAN, with Löwdin's projections of the states", "program": "our DFT code", "known_error": "In our tests on 61 crystals, our DFT code and VASP agreed within 0.05 eV on a centre and 1 point on a share nine times in ten, but another choice of orbitals often changes a share by 10 to 60% of itself, and typically moves a centre by 0.1 eV, or by 0.3 for an early metal's d and 0.7 for a metal's p."}, "notes": ["Our DFT code projects the states on free atoms' orbitals, made orthogonal by Löwdin's method, and our own script averages over energy, so counts and shares are approximate.", "A shell's centre is the mean energy of the middle 80% of its filled states, over all its element's atoms, and its marks are the means around their 10% and 90% points. Its count includes its share of the bonds, so a formally empty shell has one too.", "Energies are from the Fermi level, and states are counted down to −17 eV. A shell may have gaps between its marks, so its centre is a mean and needn't be a level. Weight in a distant band can pull a mark far out, and the centre too.", "Densities of states are of both spins, and are converged to about 5%, except beside narrow peaks and in dips. Those at the Fermi level are averaged over about 0.1 eV, so beside a steep edge they take in its tail.", "The rest of the states lies in shells that aren't named, such as most elements' outer s, or in no orbital, as between the atoms. Most metals' empty p shells aren't projected on, so their neighbours' counts and shares take in part of that weight.", "The empty d shells of Ba and Sr are projected on for the shares, and not for the counts.", "The d shells of Ba and Sr are wide enough to take in part of the neighbours' states, so their weight at the Fermi level can be too high.", "These states are calculated without spin–orbit coupling, which would split Ba 5p and In 5p."], "caution": "The crystal's structure or ground state is in some doubt; see the notes after the results.", "values": {"filled_shells": {"Ba 5p": {"electrons_per_atom": 6.0, "centre_eV": -14.14, "lower_mark_eV": -14.5, "upper_mark_eV": -13.9}, "In 5s": {"electrons_per_atom": 1.7, "centre_eV": -5.13, "lower_mark_eV": -6.2, "upper_mark_eV": -2.9}, "In 5p": {"electrons_per_atom": 2.6, "centre_eV": -1.23, "lower_mark_eV": -3.4, "upper_mark_eV": -0.4}}, "states_at_the_fermi_level_per_eV_per_atom": 0.24, "mean_states_per_eV_per_atom_in_ranges_from_the_fermi_level": {"−1.5 to 0 eV": 0.75, "−0.3 to 0 eV": 0.34, "0 to 0.3 eV": 0.46, "0 to 1.5 eV": 0.56}, "shares_at_the_fermi_level_percent": {"In 5p": 53, "Sr 4d": 29, "Ba 5d": 8, "In 5s": 6, "the rest": 5}, "states_at_the_fermi_level_per_eV_per_atom_of_its_element": {"Ba 5d": 0.18, "Sr 4d": 0.17, "In 5s": 0.028, "In 5p": 0.25}}, "structure": {"cell": {"a": 4.11, "c": 20.587}, "sites": [["Ba", "1a", 0, 0, 0], ["Sr", "2g", 0, 0, 0.2063], ["Sr", "2g", 0, 0, 0.4016], ["In", "1d", 0.5, 0.5, 0.5], ["In", "2h", 0.5, 0.5, 0.1114], ["In", "2h", 0.5, 0.5, 0.3028]], "relaxed_in": "r²SCAN", "starting_structure": "a calculated one from the Alexandria database"}, "ground_state": {"method": "r²SCAN", "program": "our DFT code", "energy_above_hull_meV_per_atom": 28, "magnetic_order": "antiferromagnetic"}, "repeats": [{"of": "the analysis of the shells", "report": ["Our own script projected VASP's r²SCAN states of our DFT code's structure on free atoms' orbitals, made orthogonal by Löwdin's method, so counts and shares are approximate.", "Filled states per atom, of the shells that this analysis covers, with their centre, and in brackets their mean energies around the 10% and the 90% mark: Ba 5p, 6.0 electrons at −14.14 eV (−14.53 to −13.92); In 5s, 1.6 electrons at −5.12 eV (−6.14 to −2.88); In 5p, 2.6 electrons at −1.23 eV (−3.39 to −0.42).", "Energies are from the Fermi level, and states are counted down to −17 eV. A shell may have gaps between its marks, and a little weight in a distant band can pull either one far out."]}, {"of": "the analysis of the Fermi level", "report": ["Our own script projected VASP's r²SCAN states of our DFT code's structure on free atoms' orbitals, made orthogonal by Löwdin's method, so counts and shares are approximate.", "States at the Fermi level, per eV and per atom of each element: Ba 5d 0.206, Sr 4d 0.194, In 5s 0.031 and In 5p 0.282. So the states there are 8% Ba 5d, 29% Sr 4d, 6% In 5s, 53% In 5p and 5% in other orbitals. The d shells of Ba and Sr are wide enough to take in part of their neighbours' states, so their shares can be too high.", "All the states, of both spins, per eV and atom: 0.268 at the Fermi level. Below it they average 0.335 over 0.3 eV and 0.746 over 1.5 eV, and above it 0.458 and 0.565.", "Within 1.5 eV of the Fermi level, and averaged over about 0.1 eV, that density is highest (1.10) at −1.30 eV, and stays above half of that from −1.63 to −0.38 eV, which reaches beyond those 1.5 eV. It is lowest (0.26) at −0.05 eV."]}], "notes_on_the_results": {"notes": ["Within 1.5 eV of the Fermi level the density of states, per eV and atom and averaged over about 0.1 eV, is highest (1.10) at −1.30 eV. It stays above half of that from −1.63 to −0.38 eV, which reaches beyond those 1.5 eV. Within 1.5 eV of the Fermi level it is lowest (0.24) at the Fermi level.", "The remaining notes are on the crystal's structure and ground state.", "Only some starts reach its moments, and DFT often gives such a metal moments that the real one lacks, so this one's may not be real."]}, "run_times": {"this_property": ["Our DFT code, r²SCAN single point with density of states, 4 runs (20 atoms, 6×6×6 k-mesh, 12×12×12 k-mesh for the density of states, spin-polarised): 19 to 25 min each on 16 vCPUs (AMD EPYC), summing to 85 min.", "Of these, the runs added for the analysis of the shells (methods run: r²SCAN) used 11 vCPU-hours.", "Of these, the runs added for the analysis of the Fermi level (methods run: r²SCAN) used 12 vCPU-hours.", "A calculation may also rest on runs that weren't added for it."]}}